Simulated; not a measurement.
{"formula": "Np2O4F", "space_group": "C2/m", "property": "Mössbauer parameters", "of": {"nucleus": "237Np"}, "method": {"name": "r²SCAN", "program": "dft", "known_error": "In our tests its isomer shifts missed 6 measured ones by 6 mm/s on average, of a range of 92."}, "notes": ["The parameters are for atoms at rest. They are calculated with harder PAW data than usual. Velocities are for the γ ray of 59.54 keV. They are calculated without the U, on the structure and in the magnetic order that r²SCAN+U gave. The coupling is eQVzz, for the ground level's tabulated quadrupole moment Q of +3886 mb (Stone, IAEA, INDC(NDS)-0833, 2021).", "The isomer shift is against NpAl₂, from the density at the nucleus by a straight line that is fitted to the measured shifts of 6 sites. So few sites, of which only one is in a metal, make the known error itself unsure. The one of Np(VI) was missed by 16 mm/s when it was left out of the fit. We haven't compared this nucleus's calculated couplings with measured ones.", "Spin–orbit coupling is left out, which can move the gradients at and beside Np. In our tests it moved some heavy elements' by next to nothing, and Bi's in Bi₂Se₃ by over half.", "The gradients are those of the magnetic state, whose order, uneven filling of the orbitals or slight distortion can give a site a gradient or an asymmetry that the structure's symmetry forbids.", "The remaining notes are on the crystal's structure and ground state.", "The ground state's moments on neptunium are the spins alone, without the orbital moments that spin–orbit coupling brings. The real moments on neptunium, and their order, may be quite different, or they may vanish.", "r²SCAN+U can choose the wrong magnetic order, or give one to a crystal that really has none."], "caution": "The crystal's structure or ground state is in some doubt; see the notes after the results.", "values": {"sites": {"Np": {"isomer_shift_mm_per_s": -17, "quadrupole_coupling_mm_per_s": null}}}, "structure": {"cell": {"a": 6.68, "b": 3.665, "c": 8.208, "beta": 108.66}, "sites": [["Np", "4i", 0.0951, 0, 0.292], ["O", "4i", 0.2021, 0, 0.5998], ["O", "4i", 0.4025, 0, 0.2188], ["F", "2a", 0, 0, 0]], "relaxed_in": "r²SCAN+U (U = 1 eV on Np)", "starting_structure": "a calculated one from the Alexandria database"}, "ground_state": {"method": "r²SCAN+U", "program": "dft", "energy_above_hull_meV_per_atom": 89, "magnetic_order": "antiferromagnetic", "kind_of_order_is_decided_in_this_method": false}, "notes_on_the_results": {"notes": ["At Np the calculation gives a quadrupole coupling eQVzz of +40.13 mm/s, from Vzz = +20.5 along c and η = 0.73, with Vzz in 10²¹ V/m².", "No quadrupole coupling is given as a value, since the f shell may be partly filled, and this calculation can't be relied on for which of its orbitals are filled.", "No hyperfine field is given, since at Np it usually comes mostly from the 5f electrons' orbital moment, which needs spin–orbit coupling.", "The remaining notes are on the crystal's structure and ground state.", "The crystal's relaxation began in space group R-3m with 7 atoms in the primitive cell, and didn't keep that symmetry.", "The magnetic order is undecided, since the lowest states are too close to rank with confidence.", "The electrons with a U may settle in several states, and this is the lowest that a search found in this cell. An order of f orbitals can distort a crystal far more here than it really does.", "The crystal comes out as a metal with its U, which suits insulators: a U favours moments, and an order of charges or orbitals that would open a gap can be missed."]}, "run_times": {"this_property": ["r²SCAN single point (14 atoms, 60 k-points, spin-polarised): 2.2 min on 4 vCPUs (Intel Xeon).", "r²SCAN single point (14 atoms, 480 k-points, spin-polarised): 97 s on 16 vCPUs (Intel Xeon).", "r²SCAN single point with electric field gradients, 2 runs (14 atoms, spin-polarised, 800 eV cutoff): 3.7 min (480 k-points) and 9.8 min (1,156 k-points) on 16 vCPUs (Intel Xeon).", "Together these used 4.2 vCPU-hours."]}}